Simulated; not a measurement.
{"formula": "MgF2", "space_group": "P4_2/mnm", "property": "quasiparticle band gap", "method": {"name": "G₀W₀ from r²SCAN, without phonons or spin–orbit coupling", "program": "dft", "known_error": "In our tests on 11 crystals to which it gave over 7 eV, G₀W₀ from r²SCAN missed the measured band gap by 0.45 eV on average and by up to 0.9, and was too wide in all five oxides and too narrow in three of four fluorides."}, "notes": ["Excitons absorb light below this gap: in our calculations on halides by 0.1 eV in a network with a narrow gap, as in PbI₂, and by 0.5 to 2.3 eV where the gap is wide or the complexes are separate, as in NaCl, LiF and Cs₂TiBr₆.", "The DFT code gives the quasiparticle levels, and our own scripts extrapolate them in plane waves and k-points and interpolate them onto a denser mesh of k-points."], "structure": {"cell": {"a": 4.622, "c": 3.046}, "sites": [["Mg", "2a", 0, 0, 0], ["F", "4f", 0.303, 0.303, 0]], "relaxed_in": "r²SCAN", "starting_structure": "a calculated one from the Materials Project"}, "values": {"band_gap_eV": 12.57, "gap_type": "direct", "valence_top_at": "Γ", "conduction_bottom_at": "Γ", "least_direct_gap_eV": 12.57, "numerical_error_eV": 0.11, "quasiparticle_weight_at_valence_top": 0.83, "quasiparticle_weight_at_conduction_bottom": 0.9, "gap_between_the_same_states_in_r²SCAN_eV": 8.07, "gap_between_the_same_states_with_bare_exchange_eV": 19.8}, "measured": ["The measured band gap is 12.4 eV, at an unstated temperature, by reflectance, taken here to be of the form with space group P4_2/mnm (quoted by Isidorsson et al., arXiv:cond-mat/0305418, 2003).", "A measured gap includes the effects of vibrations and of spin–orbit coupling, which usually narrow it, and an optical one is lower again by the exciton's binding. Where the gap is indirect, a value that isn't said to be direct or indirect may be the lowest direct gap.", "Measured: band gap 12.4 eV (reflectance).", "Measured: band gap 12.2 eV."], "ground_state": {"method": "r²SCAN", "program": "dft", "energy_above_hull_meV_per_atom": 0, "band_gap_eV": 8.07, "magnetic_order": "none"}, "notes_on_the_results": {"notes": ["On 128 k-points, with the screening and the empty bands cut off at 100 eV, G₀W₀'s gap is an unconverged 11.74 eV. Extrapolating the mesh, from 64 and 128 points, changes that by −0.01 eV. Extrapolating the basis, by runs with harder PAW files and cutoffs of up to 400 eV on a coarser mesh, and by a remainder that is fitted to higher cutoffs in small cells, changes it by +0.84 eV. The numerical error is about ±0.11 eV, mostly from the basis.", "Leaving out phonons usually makes so wide a gap wider than the real one, but G₀W₀ itself can fall short here, and the two errors then partly cancel: against measured gaps with the phonons' narrowing removed, G₀W₀ from r²SCAN was 0.3 eV too narrow in MgO and 0.9 in LiF.", "The remaining notes are on the crystal's structure and ground state.", "The crystal's relaxation began in space group Pnnm with 6 atoms in the primitive cell, and ended within 0.03 Å of the higher symmetry of space group P4_2/mnm."]}, "run_times": {"this_property": ["G₀W₀@r²SCAN quasiparticle energies with their ground state, 6 runs (6 atoms): from 7 s (12 k-points, 172 bands, 100 eV screening cutoff) to 47 s (12 k-points, 1,206 bands, 400 eV screening cutoff) on 4 vCPUs (AMD EPYC), summing to 1.8 min.", "r²SCAN single point with band energies (6 atoms, 128 k-points, bands at 24 k-points): 5 s on 4 vCPUs (AMD EPYC).", "Together these used 7.6 vCPU-minutes."]}}